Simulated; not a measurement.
{"formula": "LiTb2FeO6", "space_group": "R-3", "property": "refractive index and optical absorption", "method": {"name": "r²SCAN+U by independent particles, moved to HSE06's gap, without excitons, local fields, phonons or spin–orbit coupling", "program": "our DFT code", "known_error": "We have no test on magnets or with 4f electrons held in the core, and in our tests on 54 other crystals with direct gaps over 1.2 eV, it missed the refractive index measured below the gap by 3% on average."}, "notes": ["In a magnet one shift for all transitions is crude, and those within an ion's own shell, which colour many such crystals, are missing. The 4f electrons of Tb are held in the core, so every transition from or to them is missing, and the real crystal can absorb light below these onsets.", "The onsets share the error of HSE06's gap. In our tests on 44 magnetic insulators of 3d metals, HSE06 missed the measured gap, mostly an edge of absorption, by 0.7 eV on average, and was usually too wide.", "The remaining notes are on the crystal's structure and ground state.", "Tb is calculated as trivalent, with its 4f electrons held in the core, so their moment and levels are left out. Its PAW file is pslibrary's, regenerated with an added f projector that was set by agreement with VASP.", "Tb's filled 4f level can really lie above the anions' bands, and narrow the gap greatly.", "In our tests on oxides, the gap in r²SCAN with a U missed measured ones by 0.5 eV on average, and was about as often too wide as too narrow.", "r²SCAN+U can choose the wrong magnetic order, or give one to a crystal that really has none."], "caution": "Some of these results are doubtful; see the notes after them.", "values": {"refractive_index_at_long_wavelengths": 2.5, "electronic_permittivity": 6.23, "refractive_index_at_589_nm": 2.76, "refractive_index_at_589_nm_by_polarisation": {"across c": 2.75, "along c": 2.76}, "birefringence_at_long_wavelengths": 0.019, "birefringence_at_589_nm": 0.028, "abbe_number": null, "onset_of_direct_absorption_at_1_per_μm_eV": 2.73, "onset_above_band_gap_eV": 0.12, "onset_of_direct_absorption_at_10_per_μm_eV": 2.94, "direct_absorption_at_589_nm_per_μm": 0, "efficiency_of_an_ideal_solar_cell_0.5_μm_thick_by_direct_absorption_percent": 8.3}, "structure": {"cell": {"a": 5.373, "c": 12.458}, "sites": [["Li", "3a", 0, 0, 0], ["Tb", "6c", 0, 0, 0.2516], ["Fe", "3b", 0, 0, 0.5], ["O", "18f", 0.0204, 0.4297, 0.2498]], "relaxed_in": "r²SCAN+U (U = 2.5 eV on Fe)", "starting_structure": "a guess, made by putting other elements into another crystal's structure, and relaxing or resizing it with learned potentials"}, "ground_state": {"method": "r²SCAN+U", "program": "our DFT code", "energy_above_hull_meV_per_atom": 41, "magnetic_order_without_4f_moments": "antiferromagnetic"}, "notes_on_the_results": {"notes": ["Every transition is moved up by 0.85 eV, which makes the least direct gap 2.63 eV, as in HSE06. The band gap in HSE06 is 2.61 eV, and without phonons nothing is absorbed between the two.", "The transition across r²SCAN+U's least direct gap is weak: its Kane energy 2|p|²/m is 0.11 eV, as a mean over polarisations (0.17 across c and 0.00 along c). The first transition at that point whose mean Kane energy is 1 eV or more lies 2.47 eV higher.", "Some polarisation reaches 1 per μm at 2.66 eV, and at 2.86 eV all of them do, a spread of 0.20 eV. By axis, it is first reached at 2.70 eV across c and 2.77 eV along c.", "Up to 10 eV, the mean ε₂, smoothed by 0.1 eV, has peaks of 9.3 at 3.5 eV and 5.3 at 5.0 eV.", "The mean index rises by 0.3196 from 656 to 486 nm, for an Abbe number of 5.5, which doesn't count, since the crystal absorbs at or near those wavelengths.", "Sunlight (AM1.5G) offers 4.9 mA/cm² above the band gap of 2.61 eV, of which a film 500 nm thick on a mirror, with no reflection at its front, absorbs 3.9. With only the radiative loss of a perfect absorber with that gap, a film's efficiency would be 8.3%.", "The order of its spins splits polarisations that the given structure makes alike, so the spread of the onsets is unsure, and the birefringence may owe something to that order."]}, "run_times": {"this_property": ["Our DFT code, HSE06 single point with band energies (20 atoms, 32 k-points, bands at 2 k-points, spin-polarised): 6.1 min on 16 vCPUs (Intel Xeon).", "Our DFT code, r²SCAN+U single point with independent-particle optics (20 atoms, 216 k-points, 157 bands, k·p interpolation between the k-points, spin-polarised): 2.0 min on 16 vCPUs (Intel Xeon).", "Our DFT code, r²SCAN+U single point with independent-particle optics (20 atoms, 216 k-points, 1 k-point for the optics, 57 empty bands, spin-polarised): 74 s on 16 vCPUs (Intel Xeon).", "Together these used 2.5 vCPU-hours."]}}